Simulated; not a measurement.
{"formula": "CaRhSn2", "space_group": "Cmcm", "property": "pair of antisites", "of": {"defect": "Ca and Sn on each other's sites", "charge": 0}, "method": {"name": "r²SCAN supercell, relaxed in a fixed cell", "program": "dft", "known_error": "It wasn't checked against measurement; in our tests larger cells changed it by up to 0.52 eV, and may change it by more where the two atoms aren't neighbours or leave their sites."}, "notes": ["Two nearby atoms of unlike elements, from among Ca, Rh and Sn, were exchanged in a supercell of 48 atoms that repeats every 10.9 Å, and all atoms were relaxed in the fixed cell.", "The values leave out spin–orbit coupling."], "structure": {"cell": {"a": 4.374, "b": 10.904, "c": 7.451}, "sites": [["Ca", "4c", 0, 0.0665, 0.25], ["Rh", "4c", 0, 0.7905, 0.25], ["Sn", "8f", 0, 0.3545, 0.0476]], "relaxed_in": "r²SCAN", "starting_structure": "a calculated one from the Materials Project"}, "values": {"energy_to_exchange_two_nearby_atoms_eV": 2.12}, "ground_state": {"method": "r²SCAN", "program": "dft", "energy_above_hull_meV_per_atom": 0, "magnetic_order": "none"}, "notes_on_the_results": {"notes": ["The cheapest pair is Ca–Sn (3.23 Å), whose exchange takes 2.12 eV.", "The mean distance to the atoms that were nearest to each site goes from 3.21 to 3.12 Å with Sn on Ca's site (3 Rh, 3 Sn and 1 Ca, which end at 2.77 to 3.32 Å) and from 2.81 to 2.93 Å with Ca on Sn's site (3 Rh and 1 Sn, which end at 2.80 to 3.07 Å). Those atoms are each site's nearest before the swap, and needn't be so afterwards.", "A learned potential (PET-OMat) gave DFT its first guesses, and found no other low minimum by pushing the atoms around this pair, leaving aside any in which it goes back. Also relaxed: Rh–Sn (2.72 Å), 0.13 eV higher; Rh–Sn (2.75 Å), 0.20 eV higher; Ca–Sn (3.48 Å), 0.24 eV higher; Ca–Sn (3.52 Å), 0.24 eV higher. Part of that comparison is only on the relaxation's coarser k-points. Further pairs were relaxed only with that potential, which puts Ca–Rh (3.01 Å) and Ca–Rh (3.28 Å) higher, though it can misrank them."]}, "run_times": {"this_property": ["The learned potential PET-OMat, relaxations of a supercell with an antisite pair (48 atoms, 7 defect positions): 37 s on 16 vCPUs (Intel Xeon).", "r²SCAN relaxation in a fixed cell, 6 runs (48 atoms, 16 k-points): from 37 s (4 steps) to 3.3 min (6 steps) on 16 vCPUs (Intel Xeon), summing to 10 min.", "r²SCAN single point, 12 runs (48 atoms): from 60 s (16 k-points, spin-polarised) to 5.5 min (144 k-points) on 16 vCPUs (Intel Xeon), summing to 26 min.", "r²SCAN single point, 2 runs (8 atoms): 11 s (96 k-points) and 86 s (864 k-points) on 4 vCPUs.", "Together these used 9.8 vCPU-hours.", "Its runs, timed or not, include those on the perfect crystal."]}}